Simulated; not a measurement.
{"material": "amorphous Lu₂O₃ on InGaSb₂", "family": "amorphous insulators on silicon, germanium and other cubic channels", "design": {"channel": "InGaSb2", "host": "Lu", "guest": null, "share": 0.5, "nitrogen": 0}, "what": "one periodic stack of amorphous Lu₂O₃ and InGaSb₂(001), with two interfaces", "formula": "Ga24In24Lu64O108Sb40", "method": "A stack is periodic, with two abrupt interfaces on InGaSb₂(001), and has no native oxide, interlayer, hydrogen or fixed charge. Both of the channel's faces end in Ga and In. The insulator has just enough extra anions to take the electrons of the faces' cut bonds. The channel is an unstrained, ordered cell of eight atoms, and not a random alloy. The insulator was melted and quenched between the faces by the learned potential PET-MAD, with every mass set to 25 u, under restraints that keep the channel whole, its back bonds free of anions, the anions apart and the film unpolarised. Then r²SCAN relaxed it for up to about eight steps at one k-point, with the channel's inner planes held, and lined up the two sides by the potentials at their atoms. The insulator's edges are medians over 6 cells of the glass alone, which PET-MAD quenched and r²SCAN relaxed. They are from PBE0 with 1/ε∞ of exact exchange, in one snapshot of PET-MAD's zero-point and 300 K vibrations. The channel's edges are HSE06's at r²SCAN's lattice, with the valence edge raised as spin–orbit coupling raises r²SCAN's. The code is our DFT code, but for the channel's lattice and spin–orbit shift and the glass's ε∞, which are VASP's.", "check_against_measurements": {"summary": "This method failed its check, against internal photoemission from one group on 12 channels and photoemission from seven groups on silicon. Between channels, a change in the insulator's conduction edge over the channel's valence edge was 0.68 eV off (root mean square), where 0.5 was allowed and predicting no change gives 0.70. A change of insulator was 0.69 eV off for electrons, against 0.64, and 0.87 for holes, against 0.92. Without silica, both were about twice as far off as predicting no change. Against internal photoemission, the conduction edges of insulators other than silica lay 0.5 eV too low on silicon, on average, and 0.5 eV too high on germanium. Barriers for holes were 0.7 eV too high on average, and Al₂O₃'s and HfO₂'s on silicon 0.9 to 2.3 eV too high. Nine of the alloy channels weren't compared, SiGe among them. The channel's gap, which the barrier for electrons subtracts, is unchecked, as are the density, the permittivity and the bonds.", "properties": {}}, "caveats": ["The potential feels no long-range field, and it sets where the ions near the interface end up, and so the interface's dipole. Melting eight pairs again in r²SCAN moved their mean barriers by up to 0.7 eV, and the standard errors leave that out.", "A stack has a gap if r²SCAN gives it over 0.3 eV at its one k-point. The others are averaged in, and the mean is unsound if they are the majority.", "By our own rule, a cell is partly crystallised if its cations' strongest Bragg peak is over half a perfect crystal's. Glassy ones have 0.15 to 0.4 of it, and some lie between.", "The hybrid's gaps of these glasses can miss those of real films by about 2 eV either way. Silica's is 9.9 eV against a measured 8.9 (Afanas'ev and Stesmans, 2000)."], "caution": "Some of these results are doubtful; see the notes after them.", "this_stack": {"electron_barrier_ev": 2.775, "hole_barrier_ev": 2.599, "r2scan_gap_at_one_k_point_ev": 1.008}, "mean_of_all_stacks": {"electron_barrier_ev": 2.675, "hole_barrier_ev": 2.699, "percent_with_a_gap": 90.0}, "partly_crystallised": false, "strongest_bragg_peak_of_the_cations": 0.152, "mean_atom_of_the_channel_faces": {"bonds_to_insulator_anions": 2.125, "bonds_to_insulator_cations": 0.062, "bonds_along_the_face": 0.0, "share_with_under_four_bonds": 0.062}, "largest_force_left_ev_angstrom": 0.088, "quench_ps": 13.8, "structure_from_learned_potential": {"lattice_angstrom": [[12.697, 0.0, 0.0], [0.0, 12.697, 0.0], [0.0, 0.0, 33.224]], "sites_fractional": [["Ga", 0.9733, 0.9756, 0.475], ["In", 0.2874, 0.2671, 0.4643], ["Ga", 0.0369, 0.5075, 0.4697], ["In", 0.216, 0.7484, 0.4721], ["Ga", 0.5008, 0.9265, 0.4959], ["In", 0.7792, 0.2466, 0.5221], ["Ga", 0.4781, 0.4728, 0.4687], ["In", 0.7783, 0.7709, 0.4668], ["Sb", 0.1275, 0.3704, 0.4207], ["Sb", 0.4052, 0.1007, 0.4366], ["Sb", 0.1019, 0.8812, 0.4234], ["Sb", 0.3828, 0.6387, 0.431], ["Sb", 0.6235, 0.3496, 0.4363], ["Sb", 0.8755, 0.1483, 0.443], ["Sb", 0.612, 0.877, 0.4286], ["Sb", 0.8862, 0.6098, 0.4283], ["Ga", 0.9938, 0.2475, 0.3823], ["In", 0.2567, 0.0079, 0.3837], ["Ga", 0.994, 0.7422, 0.3801], ["In", 0.2596, 0.5108, 0.3802], ["Ga", 0.5035, 0.2463, 0.3846], ["In", 0.7557, 0.014, 0.3856], ["Ga", 0.4991, 0.7508, 0.3809], ["In", 0.7346, 0.485, 0.3841], ["Sb", 0.1164, 0.125, 0.3344], ["Sb", 0.3836, 0.375, 0.3344], ["Sb", 0.1164, 0.625, 0.3344], ["Sb", 0.3836, 0.875, 0.3344], ["Sb", 0.6164, 0.125, 0.3344], ["Sb", 0.8836, 0.375, 0.3344], ["Sb", 0.6164, 0.625, 0.3344], ["Sb", 0.8836, 0.875, 0.3344], ["Ga", 0.0, 0.0, 0.2866], ["In", 0.25, 0.25, 0.2866], ["Ga", 0.0, 0.5, 0.2866], ["In", 0.25, 0.75, 0.2866], ["Ga", 0.5, 0.0, 0.2866], ["In", 0.75, 0.25, 0.2866], ["Ga", 0.5, 0.5, 0.2866], ["In", 0.75, 0.75, 0.2866], ["Sb", 0.1164, 0.375, 0.2389], ["Sb", 0.3836, 0.125, 0.2389], ["Sb", 0.1164, 0.875, 0.2389], ["Sb", 0.3836, 0.625, 0.2389], ["Sb", 0.6164, 0.375, 0.2389], ["Sb", 0.8836, 0.125, 0.2389], ["Sb", 0.6164, 0.875, 0.2389], ["Sb", 0.8836, 0.625, 0.2389], ["Ga", 0.0, 0.25, 0.1911], ["In", 0.25, 0.0, 0.1911], ["Ga", 0.0, 0.75, 0.1911], ["In", 0.25, 0.5, 0.1911], ["Ga", 0.5, 0.25, 0.1911], ["In", 0.75, 0.0, 0.1911], ["Ga", 0.5, 0.75, 0.1911], ["In", 0.75, 0.5, 0.1911], ["Sb", 0.1164, 0.125, 0.1433], ["Sb", 0.3836, 0.375, 0.1433], ["Sb", 0.1164, 0.625, 0.1433], ["Sb", 0.3836, 0.875, 0.1433], ["Sb", 0.6164, 0.125, 0.1433], ["Sb", 0.8836, 0.375, 0.1433], ["Sb", 0.6164, 0.625, 0.1433], ["Sb", 0.8836, 0.875, 0.1433], ["Ga", 0.9993, 0.9969, 0.0947], ["In", 0.2583, 0.2439, 0.0956], ["Ga", 0.9968, 0.5007, 0.0981], ["In", 0.242, 0.7613, 0.0925], ["Ga", 0.4967, 0.9987, 0.094], ["In", 0.7513, 0.252, 0.0967], ["Ga", 0.4873, 0.5102, 0.0969], ["In", 0.7449, 0.759, 0.0946], ["Sb", 0.124, 0.3837, 0.0552], ["Sb", 0.3739, 0.1115, 0.0423], ["Sb", 0.0939, 0.8686, 0.0408], ["Sb", 0.3778, 0.6353, 0.0435], ["Sb", 0.6033, 0.3764, 0.0568], ["Sb", 0.8857, 0.1288, 0.048], ["Sb", 0.6172, 0.8833, 0.0427], ["Sb", 0.8656, 0.6123, 0.049], ["Ga", 0.0348, 0.2366, 0.0097], ["In", 0.208, 0.0159, 0.992], ["Ga", 0.9734, 0.7023, 0.9934], ["In", 0.2018, 0.5406, 0.0034], ["Ga", 0.5008, 0.2502, 0.0074], ["In", 0.71, 0.0678, 0.0015], ["Ga", 0.5302, 0.7229, 0.9963], ["In", 0.7088, 0.5079, 0.0042], ["O", 0.5492, 0.453, 0.8981], ["O", 0.801, 0.4226, 0.8728], ["Lu", 0.0606, 0.1796, 0.5302], ["Lu", 0.532, 0.3845, 0.8372], ["O", 0.6989, 0.8843, 0.69], ["Lu", 0.8438, 0.8897, 0.6481], ["O", 0.9468, 0.871, 0.7776], ["Lu", 0.0277, 0.2396, 0.8559], ["O", 0.3935, 0.8368, 0.8609], ["O", 0.3056, 0.6615, 0.6368], ["O", 0.8607, 0.8983, 0.4948], ["O", 0.9892, 0.9985, 0.6202], ["Lu", 0.9849, 0.6721, 0.6443], ["Lu", 0.3901, 0.4506, 0.9265], ["O", 0.6841, 0.8937, 0.7914], ["O", 0.2183, 0.9219, 0.9364], ["O", 0.013, 0.134, 0.7728], ["O", 0.8842, 0.2919, 0.7275], ["Lu", 0.0297, 0.3036, 0.7632], ["Lu", 0.8927, 0.3714, 0.9246], ["O", 0.2877, 0.5733, 0.7491], ["Lu", 0.2731, 0.3269, 0.6931], ["Lu", 0.5835, 0.6261, 0.9068], ["Lu", 0.2625, 0.8097, 0.6643], ["O", 0.2179, 0.7007, 0.9061], ["O", 0.1355, 0.607, 0.4869], ["O", 0.3383, 0.3512, 0.7548], ["Lu", 0.1517, 0.006, 0.873], ["O", 0.1724, 0.9995, 0.8101], ["O", 0.6212, 0.2773, 0.5431], ["O", 0.7855, 0.41, 0.5275], ["Lu", 0.7186, 0.55, 0.6373], ["O", 0.4207, 0.4551, 0.6794], ["Lu", 0.5541, 0.3392, 0.6677], ["O", 0.4443, 0.8681, 0.7744], ["Lu", 0.102, 0.7967, 0.9288], ["O", 0.2665, 0.754, 0.8083], ["Lu", 0.6368, 0.0489, 0.6773], ["O", 0.808, 0.8923, 0.8817], ["Lu", 0.3484, 0.7371, 0.752], ["Lu", 0.919, 0.4563, 0.5592], ["O", 0.5887, 0.1807, 0.6376], ["O", 0.9274, 0.2458, 0.5574], ["Lu", 0.4583, 0.2158, 0.7553], ["O", 0.5668, 0.0873, 0.7332], ["O", 0.7309, 0.4157, 0.6849], ["O", 0.435, 0.8148, 0.5202], ["O", 0.7912, 0.0939, 0.8355], ["O", 0.4089, 0.621, 0.9067], ["O", 0.1328, 0.1312, 0.5839], ["Lu", 0.8461, 0.0516, 0.8937], ["O", 0.1584, 0.1768, 0.8906], ["Lu", 0.3364, 0.9561, 0.8121], ["O", 0.3117, 0.3337, 0.8944], ["Lu", 0.2095, 0.5293, 0.619], ["O", 0.0004, 0.6189, 0.8678], ["O", 0.7189, 0.7176, 0.9162], ["O", 0.5779, 0.4512, 0.6163], ["O", 0.4161, 0.7982, 0.6958], ["O", 0.7975, 0.6452, 0.8348], ["O", 0.0479, 0.01, 0.7053], ["O", 0.0942, 0.4569, 0.7641], ["Lu", 0.0724, 0.6641, 0.5481], ["O", 0.0439, 0.6812, 0.7648], ["O", 0.2364, 0.8732, 0.6065], ["O", 0.7819, 0.8869, 0.5902], ["O", 0.3567, 0.4074, 0.4883], ["Lu", 0.4505, 0.4869, 0.7445], ["Lu", 0.5545, 0.8657, 0.8296], ["Lu", 0.6616, 0.6285, 0.7963], ["Lu", 0.6763, 0.879, 0.924], ["O", 0.5948, 0.6018, 0.9764], ["O", 0.4064, 0.4901, 0.8184], ["O", 0.8083, 0.0606, 0.6612], ["O", 0.0537, 0.5638, 0.6025], ["Lu", 0.8876, 0.1284, 0.6075], ["Lu", 0.6712, 0.0711, 0.7849], ["O", 0.6986, 0.782, 0.5239], ["O", 0.4215, 0.2313, 0.6908], ["O", 0.6226, 0.4682, 0.795], ["Lu", 0.2395, 0.4448, 0.7958], ["O", 0.5082, 0.6516, 0.7543], ["O", 0.227, 0.4628, 0.9483], ["O", 0.5552, 0.6885, 0.8445], ["O", 0.1441, 0.2235, 0.7169], ["Lu", 0.3927, 0.1189, 0.646], ["Lu", 0.2875, 0.2244, 0.848], ["O", 0.2686, 0.0328, 0.6807], ["O", 0.0399, 0.0156, 0.5222], ["O", 0.8772, 0.225, 0.897], ["O", 0.2012, 0.2662, 0.5192], ["Lu", 0.092, 0.9215, 0.5752], ["O", 0.9155, 0.7931, 0.6981], ["Lu", 0.3583, 0.7966, 0.9179], ["Lu", 0.1218, 0.1166, 0.6525], ["Lu", 0.1338, 0.5468, 0.8984], ["Lu", 0.575, 0.1451, 0.5727], ["Lu", 0.0592, 0.839, 0.7289], ["O", 0.8141, 0.0393, 0.7504], ["O", 0.8203, 0.6936, 0.6339], ["Lu", 0.9302, 0.0201, 0.8037], ["O", 0.6857, 0.605, 0.5743], ["O", 0.2355, 0.8666, 0.7315], ["O", 0.9407, 0.7646, 0.9456], ["Lu", 0.1336, 0.5686, 0.7195], ["O", 0.1763, 0.4573, 0.6754], ["O", 0.2502, 0.225, 0.6411], ["O", 0.7323, 0.7042, 0.7434], ["Lu", 0.8895, 0.6348, 0.7389], ["O", 0.3397, 0.0811, 0.7634], ["Lu", 0.8107, 0.7213, 0.57], ["Lu", 0.3704, 0.6464, 0.8431], ["O", 0.0534, 0.3873, 0.8934], ["O", 0.7525, 0.4047, 0.9588], ["Lu", 0.2693, 0.2405, 0.578], ["Lu", 0.8997, 0.3852, 0.6715], ["O", 0.4447, 0.2446, 0.8243], ["O", 0.0549, 0.4443, 0.5207], ["O", 0.6193, 0.2429, 0.8787], ["O", 0.4104, 0.1587, 0.5834], ["Lu", 0.8598, 0.7361, 0.884], ["O", 0.4661, 0.6846, 0.5852], ["O", 0.7567, 0.1088, 0.5627], ["Lu", 0.5071, 0.1061, 0.868], ["Lu", 0.1106, 0.7172, 0.8255], ["O", 0.522, 0.0335, 0.8147], ["Lu", 0.8935, 0.5047, 0.8313], ["O", 0.1742, 0.8015, 0.5314], ["Lu", 0.9148, 0.1256, 0.7099], ["Lu", 0.7393, 0.9541, 0.5367], ["O", 0.538, 0.5341, 0.5143], ["O", 0.5763, 0.0027, 0.5328], ["O", 0.1579, 0.2916, 0.8152], ["O", 0.9956, 0.0627, 0.8629], ["O", 0.8479, 0.4496, 0.6168], ["Lu", 0.6346, 0.4435, 0.5532], ["O", 0.6811, 0.2463, 0.7906], ["O", 0.829, 0.5061, 0.7712], ["O", 0.9669, 0.2184, 0.654], ["Lu", 0.56, 0.6886, 0.5359], ["O", 0.6133, 0.1885, 0.9792], ["O", 0.5768, 0.9586, 0.886], ["O", 0.7593, 0.0119, 0.9477], ["Lu", 0.4039, 0.9663, 0.7191], ["O", 0.0009, 0.7802, 0.5908], ["O", 0.591, 0.6335, 0.6671], ["O", 0.0738, 0.8451, 0.8701], ["O", 0.9578, 0.5466, 0.6917], ["O", 0.4873, 0.9902, 0.664], ["Lu", 0.4624, 0.5797, 0.6349], ["O", 0.5584, 0.352, 0.7325], ["O", 0.266, 0.4059, 0.5827], ["O", 0.9124, 0.6179, 0.5392], ["Lu", 0.7942, 0.8664, 0.7455], ["Lu", 0.773, 0.2664, 0.8437], ["O", 0.9233, 0.3245, 0.8162], ["O", 0.0087, 0.3225, 0.9671], ["Lu", 0.6207, 0.3239, 0.9341], ["Lu", 0.318, 0.7568, 0.5692], ["O", 0.4692, 0.3433, 0.9656], ["O", 0.3371, 0.0667, 0.8643], ["O", 0.2064, 0.5647, 0.8422], ["Lu", 0.7237, 0.3764, 0.7503], ["O", 0.147, 0.1678, 0.9826], ["Lu", 0.5838, 0.7531, 0.7074], ["O", 0.0952, 0.6392, 0.9727], ["O", 0.2377, 0.608, 0.5586], ["Lu", 0.1632, 0.2989, 0.9349], ["Lu", 0.1712, 0.0729, 0.7461], ["O", 0.1214, 0.7221, 0.6823], ["Lu", 0.2271, 0.4625, 0.5244], ["O", 0.5122, 0.7898, 0.9471]]}, "structure_after_r2scan": {"lattice_angstrom": [[12.697, 0.0, 0.0], [0.0, 12.697, 0.0], [0.0, 0.0, 33.224]], "sites_fractional": [["Ga", 0.9844, 0.9694, 0.4751], ["In", 0.2924, 0.2589, 0.4619], ["Ga", 0.0425, 0.4986, 0.4704], ["In", 0.223, 0.7371, 0.4725], ["Ga", 0.5264, 0.8996, 0.4996], ["In", 0.7976, 0.2293, 0.522], ["Ga", 0.4869, 0.4643, 0.4674], ["In", 0.7867, 0.7639, 0.4671], ["Sb", 0.1288, 0.3623, 0.4204], ["Sb", 0.4149, 0.1021, 0.4323], ["Sb", 0.1106, 0.8729, 0.4238], ["Sb", 0.389, 0.6315, 0.4313], ["Sb", 0.6275, 0.342, 0.4333], ["Sb", 0.8836, 0.1389, 0.4427], ["Sb", 0.6186, 0.8658, 0.4287], ["Sb", 0.8926, 0.6051, 0.4287], ["Ga", 0.993, 0.2446, 0.3819], ["In", 0.2576, 0.0089, 0.3839], ["Ga", 0.9949, 0.7419, 0.3802], ["In", 0.2582, 0.5085, 0.3812], ["Ga", 0.5012, 0.2478, 0.3819], ["In", 0.7545, 0.0127, 0.3871], ["Ga", 0.4977, 0.7482, 0.3805], ["In", 0.7365, 0.4858, 0.3844], ["Sb", 0.1164, 0.125, 0.3344], ["Sb", 0.3836, 0.375, 0.3344], ["Sb", 0.1164, 0.625, 0.3344], ["Sb", 0.3836, 0.875, 0.3344], ["Sb", 0.6164, 0.125, 0.3344], ["Sb", 0.8836, 0.375, 0.3344], ["Sb", 0.6164, 0.625, 0.3344], ["Sb", 0.8836, 0.875, 0.3344], ["Ga", 0.0, 0.0, 0.2866], ["In", 0.25, 0.25, 0.2866], ["Ga", 0.0, 0.5, 0.2866], ["In", 0.25, 0.75, 0.2866], ["Ga", 0.5, 0.0, 0.2866], ["In", 0.75, 0.25, 0.2866], ["Ga", 0.5, 0.5, 0.2866], ["In", 0.75, 0.75, 0.2866], ["Sb", 0.1164, 0.375, 0.2389], ["Sb", 0.3836, 0.125, 0.2389], ["Sb", 0.1164, 0.875, 0.2389], ["Sb", 0.3836, 0.625, 0.2389], ["Sb", 0.6164, 0.375, 0.2389], ["Sb", 0.8836, 0.125, 0.2389], ["Sb", 0.6164, 0.875, 0.2389], ["Sb", 0.8836, 0.625, 0.2389], ["Ga", 0.0, 0.25, 0.1911], ["In", 0.25, 0.0, 0.1911], ["Ga", 0.0, 0.75, 0.1911], ["In", 0.25, 0.5, 0.1911], ["Ga", 0.5, 0.25, 0.1911], ["In", 0.75, 0.0, 0.1911], ["Ga", 0.5, 0.75, 0.1911], ["In", 0.75, 0.5, 0.1911], ["Sb", 0.1164, 0.125, 0.1433], ["Sb", 0.3836, 0.375, 0.1433], ["Sb", 0.1164, 0.625, 0.1433], ["Sb", 0.3836, 0.875, 0.1433], ["Sb", 0.6164, 0.125, 0.1433], ["Sb", 0.8836, 0.375, 0.1433], ["Sb", 0.6164, 0.625, 0.1433], ["Sb", 0.8836, 0.875, 0.1433], ["Ga", 0.0023, 0.9931, 0.0945], ["In", 0.264, 0.2386, 0.0965], ["Ga", 0.9998, 0.4983, 0.0983], ["In", 0.2485, 0.756, 0.0921], ["Ga", 0.5023, 0.9929, 0.094], ["In", 0.7572, 0.2467, 0.0973], ["Ga", 0.4909, 0.5075, 0.0968], ["In", 0.751, 0.7537, 0.0944], ["Sb", 0.1322, 0.3826, 0.0571], ["Sb", 0.3832, 0.1088, 0.0428], ["Sb", 0.1018, 0.8652, 0.0409], ["Sb", 0.3884, 0.6331, 0.0424], ["Sb", 0.6104, 0.3736, 0.058], ["Sb", 0.895, 0.1281, 0.048], ["Sb", 0.6251, 0.8787, 0.0426], ["Sb", 0.8763, 0.6104, 0.0478], ["Ga", 0.0505, 0.2331, 0.0114], ["In", 0.2224, 0.0098, 0.9932], ["Ga", 0.9925, 0.703, 0.9941], ["In", 0.2137, 0.5341, 0.0043], ["Ga", 0.515, 0.2438, 0.0085], ["In", 0.7234, 0.0578, 0.0022], ["Ga", 0.5484, 0.7153, 0.9958], ["In", 0.7219, 0.4989, 0.0052], ["O", 0.5714, 0.443, 0.8988], ["O", 0.8228, 0.4159, 0.8746], ["Lu", 0.0784, 0.1647, 0.533], ["Lu", 0.559, 0.3706, 0.8383], ["O", 0.7219, 0.8745, 0.6914], ["Lu", 0.866, 0.8819, 0.6489], ["O", 0.9725, 0.8581, 0.778], ["Lu", 0.0502, 0.2306, 0.8592], ["O", 0.415, 0.8247, 0.8618], ["O", 0.3211, 0.6392, 0.6355], ["O", 0.8683, 0.894, 0.4927], ["O", 0.0015, 0.9829, 0.6195], ["Lu", 0.0022, 0.6557, 0.6462], ["Lu", 0.4108, 0.4446, 0.9274], ["O", 0.707, 0.8845, 0.792], ["O", 0.2367, 0.9182, 0.9374], ["O", 0.036, 0.1246, 0.7756], ["O", 0.9049, 0.2797, 0.73], ["Lu", 0.0508, 0.2948, 0.7661], ["Lu", 0.9132, 0.3657, 0.9274], ["O", 0.3096, 0.559, 0.7511], ["Lu", 0.2994, 0.3172, 0.6964], ["Lu", 0.6066, 0.616, 0.9071], ["Lu", 0.2802, 0.7835, 0.6639], ["O", 0.2411, 0.6924, 0.9091], ["O", 0.1426, 0.5961, 0.4865], ["O", 0.3621, 0.3381, 0.7582], ["Lu", 0.1773, 0.9977, 0.876], ["O", 0.1896, 0.9861, 0.8115], ["O", 0.6353, 0.2582, 0.5405], ["O", 0.7988, 0.3928, 0.528], ["Lu", 0.7368, 0.5286, 0.6383], ["O", 0.4428, 0.4395, 0.6827], ["Lu", 0.5754, 0.3231, 0.6711], ["O", 0.4646, 0.8556, 0.7744], ["Lu", 0.1236, 0.7895, 0.93], ["O", 0.2885, 0.7469, 0.8086], ["Lu", 0.66, 0.039, 0.6805], ["O", 0.8313, 0.8858, 0.8818], ["Lu", 0.3727, 0.7197, 0.7527], ["Lu", 0.9338, 0.4361, 0.5603], ["O", 0.6057, 0.1653, 0.6383], ["O", 0.9454, 0.2361, 0.5586], ["Lu", 0.4826, 0.198, 0.7585], ["O", 0.6143, 0.1014, 0.735], ["O", 0.7493, 0.3985, 0.6866], ["O", 0.4537, 0.7922, 0.5218], ["O", 0.821, 0.0874, 0.8373], ["O", 0.4326, 0.615, 0.9075], ["O", 0.1519, 0.1174, 0.5862], ["Lu", 0.8698, 0.0433, 0.8965], ["O", 0.183, 0.1684, 0.8935], ["Lu", 0.3527, 0.9369, 0.8133], ["O", 0.33, 0.3306, 0.8949], ["Lu", 0.2245, 0.5079, 0.6191], ["O", 0.0237, 0.6104, 0.8687], ["O", 0.7429, 0.7076, 0.9155], ["O", 0.593, 0.4331, 0.6179], ["O", 0.4357, 0.775, 0.6944], ["O", 0.8241, 0.6378, 0.8341], ["O", 0.0722, 0.0011, 0.7076], ["O", 0.1162, 0.4473, 0.7675], ["Lu", 0.0854, 0.6484, 0.5495], ["O", 0.0672, 0.6696, 0.7653], ["O", 0.2515, 0.8502, 0.6069], ["O", 0.7972, 0.8655, 0.5924], ["O", 0.3625, 0.4002, 0.4839], ["Lu", 0.4782, 0.4725, 0.7494], ["Lu", 0.5762, 0.8564, 0.8289], ["Lu", 0.685, 0.6188, 0.7971], ["Lu", 0.6969, 0.8693, 0.9242], ["O", 0.6101, 0.593, 0.9761], ["O", 0.4304, 0.479, 0.82], ["O", 0.8302, 0.0514, 0.6632], ["O", 0.0684, 0.5457, 0.6031], ["Lu", 0.9088, 0.1193, 0.6104], ["Lu", 0.7011, 0.064, 0.7881], ["O", 0.7126, 0.768, 0.5245], ["O", 0.4438, 0.2178, 0.6937], ["O", 0.6378, 0.4614, 0.7937], ["Lu", 0.2634, 0.4339, 0.7988], ["O", 0.5317, 0.641, 0.7551], ["O", 0.248, 0.456, 0.9505], ["O", 0.5786, 0.6791, 0.8445], ["O", 0.1652, 0.2147, 0.7186], ["Lu", 0.4173, 0.1073, 0.6483], ["Lu", 0.3093, 0.2151, 0.8506], ["O", 0.2878, 0.0227, 0.6798], ["O", 0.0516, 0.0017, 0.5231], ["O", 0.8999, 0.2175, 0.9009], ["O", 0.219, 0.2492, 0.5189], ["Lu", 0.1082, 0.9046, 0.5766], ["O", 0.9387, 0.7825, 0.6968], ["Lu", 0.3818, 0.7872, 0.9193], ["Lu", 0.1478, 0.11, 0.6557], ["Lu", 0.155, 0.54, 0.9004], ["Lu", 0.594, 0.1295, 0.5739], ["Lu", 0.0815, 0.8264, 0.7288], ["O", 0.8423, 0.0264, 0.7537], ["O", 0.839, 0.6666, 0.6341], ["Lu", 0.9603, 0.0051, 0.8072], ["O", 0.7029, 0.5833, 0.5741], ["O", 0.2577, 0.8469, 0.7294], ["O", 0.9598, 0.7619, 0.9456], ["Lu", 0.1559, 0.5546, 0.7216], ["O", 0.1977, 0.4432, 0.6769], ["O", 0.275, 0.2174, 0.6424], ["O", 0.7556, 0.6933, 0.7439], ["Lu", 0.9114, 0.6203, 0.7415], ["O", 0.3607, 0.0638, 0.7634], ["Lu", 0.8266, 0.7014, 0.5716], ["Lu", 0.3936, 0.6367, 0.8445], ["O", 0.0753, 0.3796, 0.8951], ["O", 0.771, 0.3948, 0.9608], ["Lu", 0.29, 0.2236, 0.579], ["Lu", 0.9204, 0.3709, 0.6738], ["O", 0.4663, 0.233, 0.8267], ["O", 0.0669, 0.4269, 0.5195], ["O", 0.6413, 0.2312, 0.8813], ["O", 0.4292, 0.1382, 0.5841], ["Lu", 0.884, 0.7302, 0.884], ["O", 0.4809, 0.6595, 0.5859], ["O", 0.7766, 0.0952, 0.5649], ["Lu", 0.5281, 0.0954, 0.868], ["Lu", 0.1326, 0.7076, 0.826], ["O", 0.5467, 0.0269, 0.8136], ["Lu", 0.918, 0.495, 0.8334], ["O", 0.1879, 0.7876, 0.5316], ["Lu", 0.938, 0.1141, 0.713], ["Lu", 0.7586, 0.9395, 0.5401], ["O", 0.5522, 0.5141, 0.5137], ["O", 0.5952, 0.9858, 0.5344], ["O", 0.1805, 0.279, 0.8169], ["O", 0.0208, 0.0543, 0.8669], ["O", 0.8647, 0.4246, 0.618], ["Lu", 0.647, 0.4232, 0.554], ["O", 0.6979, 0.2442, 0.7972], ["O", 0.8488, 0.4933, 0.7734], ["O", 0.9897, 0.2075, 0.6562], ["Lu", 0.578, 0.6661, 0.538], ["O", 0.6263, 0.1789, 0.9807], ["O", 0.5988, 0.9478, 0.885], ["O", 0.7748, 0.0041, 0.9483], ["Lu", 0.4079, 0.9446, 0.7186], ["O", 0.0151, 0.7644, 0.5914], ["O", 0.6143, 0.6209, 0.6674], ["O", 0.0961, 0.8351, 0.8709], ["O", 0.9778, 0.5309, 0.6936], ["O", 0.5088, 0.9786, 0.6701], ["Lu", 0.4812, 0.5634, 0.6387], ["O", 0.5801, 0.3374, 0.7353], ["O", 0.2836, 0.3891, 0.5811], ["O", 0.9274, 0.5997, 0.5387], ["Lu", 0.8181, 0.856, 0.7469], ["Lu", 0.7971, 0.2572, 0.8478], ["O", 0.9467, 0.3154, 0.8189], ["O", 0.0311, 0.3206, 0.9689], ["Lu", 0.6393, 0.3135, 0.9361], ["Lu", 0.3337, 0.7341, 0.5697], ["O", 0.4857, 0.334, 0.9657], ["O", 0.357, 0.0532, 0.8644], ["O", 0.2304, 0.558, 0.8442], ["Lu", 0.7442, 0.363, 0.7529], ["O", 0.1599, 0.161, 0.9838], ["Lu", 0.6069, 0.7412, 0.7076], ["O", 0.1079, 0.6299, 0.972], ["O", 0.2499, 0.5905, 0.5578], ["Lu", 0.1844, 0.2931, 0.9373], ["Lu", 0.1896, 0.0675, 0.7499], ["O", 0.1399, 0.7031, 0.6831], ["Lu", 0.238, 0.4462, 0.5239], ["O", 0.5384, 0.7826, 0.9463]]}, "definitions": "The barrier for holes is the channel's valence edge less the insulator's, and that for electrons is the insulator's conduction edge less the channel's. By our own rule, the glass's valence edge passes over one filled level for every 20 anions, which in oxides usually puts it 0.2 to 0.7 eV under the highest, and with nitrogen can put it further. Its conduction edge passes over up to as many empty levels that are spread over fewer than ten atoms.", "notes_on_the_results": {"caveats": ["The channel has next to no gap in this calculation, and any that the real one has would lower the barrier for electrons."]}, "run_times": ["r²SCAN and HSE06 on the channel's crystal in our DFT code (8 atoms): 296 s on 16 vCPUs (Intel Xeon).", "melt, quench and vibrations of the glass with PET-MAD, 6 runs (100 atoms): 776 to 1,995 s each on 4 vCPUs (AMD EPYC, Intel Xeon).", "r²SCAN relaxation of the glass in our DFT code, 6 runs (100 atoms): 135 to 831 s each on 16 vCPUs (AMD EPYC).", "levels of the glass in our DFT code, once with HSE06 and twice with dielectric-dependent PBE0, 6 runs (100 atoms): 531 to 915 s each on 16 vCPUs (AMD EPYC, Intel Xeon).", "melt and quench of the insulator on the channel with PET-MAD, 10 runs (260 atoms): 646 to 1,400 s each on 16 vCPUs (AMD EPYC, Intel Xeon).", "r²SCAN relaxation of the stack in our DFT code, 10 runs (260 atoms): 502 to 1,540 s each on 16 vCPUs (AMD EPYC, Intel Xeon)."]}